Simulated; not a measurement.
{"formula": "Ra3Mn2RuO9", "space_group": "R3m", "property": "electric field gradients and quadrupole couplings", "method": {"name": "r²SCAN+U (U = 1.7 eV on Mn)", "program": "dft", "known_error": "In our tests on 74 crystals, none a known magnet or with a U, 83 quadrupole couplings lay typically 10% from the measured ones, but small ones can be far off, and in four salts with nearly degenerate d orbitals Fe's Mössbauer splittings were mostly 1.6 to 3 times too large."}, "notes": ["The gradients are for atoms at rest. Vzz is the tensor's principal value of largest size. A coupling is the size of eQVzz/h, for the isotope's tabulated quadrupole moment Q (Stone, IAEA, INDC(NDS)-0833, 2021). A site's number counts its element's sites in the structure's order.", "The values leave out spin–orbit coupling.", "The remaining notes are on the crystal's structure and ground state.", "Nearly all the compounds of Ra from which the hull is built are copies of like elements' compounds, so a missing competing phase is likelier than usual.", "The magnetic orders were compared without spin–orbit coupling, which is strong on Ru, and can change which is lowest.", "r²SCAN+U can choose the wrong magnetic order, or give one to a crystal that really has none."], "caution": "The crystal's structure or ground state is in some doubt; see the notes after the results.", "values": {"sites": {"Ra1": {"Vzz_1e21_V_per_m2": 14.6, "asymmetry": 0.47}, "Ra2": {"Vzz_1e21_V_per_m2": 22.0, "asymmetry": 0.31}, "Ra3": {"Vzz_1e21_V_per_m2": 11.8, "asymmetry": 0.09}, "Mn1": {"Vzz_1e21_V_per_m2": -1.52, "asymmetry": 0.02, "Vzz_axis": "along c", "isotope": "55Mn", "quadrupole_coupling_size_MHz": 12.1, "highest_NQR_line_MHz": 3.64}, "Mn2": {"Vzz_1e21_V_per_m2": -0.87, "asymmetry": 0.5, "Vzz_axis": "towards a neighbouring O", "isotope": "55Mn", "quadrupole_coupling_size_MHz": 6.97, "highest_NQR_line_MHz": 2.0}, "Ru": {"Vzz_1e21_V_per_m2": 17.4, "asymmetry": 0.3, "isotope": "101Ru", "quadrupole_coupling_size_MHz": 193, "highest_NQR_line_MHz": 57.0}, "O1": {"Vzz_1e21_V_per_m2": -8.55, "asymmetry": 0.27, "isotope": "17O", "quadrupole_coupling_size_MHz": 5.29, "highest_NQR_line_MHz": 1.57}, "O2": {"Vzz_1e21_V_per_m2": 10.9, "asymmetry": 0.3, "isotope": "17O", "quadrupole_coupling_size_MHz": 6.72, "highest_NQR_line_MHz": 1.98}, "O3": {"Vzz_1e21_V_per_m2": -9.22, "asymmetry": 0.29, "isotope": "17O", "quadrupole_coupling_size_MHz": 5.71, "highest_NQR_line_MHz": 1.68}}}, "structure": {"cell": {"a": 5.834, "c": 21.452}, "sites": [["Ra", "3a", 0, 0, 0], ["Ra", "3a", 0, 0, 0.2175], ["Ra", "3a", 0, 0, 0.4363], ["Mn", "3a", 0, 0, 0.72], ["Mn", "3a", 0, 0, 0.8365], ["Ru", "3a", 0, 0, 0.6005], ["O", "9b", 0.143, 0.857, 0.7774], ["O", "9b", 0.1709, 0.8291, 0.5506], ["O", "9b", 0.1869, 0.8131, 0.3294]], "relaxed_in": "r²SCAN+U (U = 1.7 eV on Mn)", "starting_structure": "a guess, made by putting other elements into another crystal's structure, with its cell estimated from like compounds, by learned potentials and a fit to DFT's volumes"}, "ground_state": {"method": "r²SCAN+U", "program": "dft", "energy_above_hull_meV_per_atom": 26, "magnetic_order": "antiferromagnetic", "kind_of_order_is_decided_in_this_method": false}, "notes_on_the_results": {"notes": ["By Löwdin's projections, Mn1's d orbitals hold 5.06 electrons, and dxy + dx²−y² − (dxz + dyz)/2 − dz² is +0.01, with z along the axis of Vzz; Mn2's d orbitals hold 5.03 electrons, and dxy + dx²−y² − (dxz + dyz)/2 − dz² is −0.02, with z along the axis of Vzz. These counts move charge from anions to cations, so they compare only between sites with like neighbours, and to about 0.03 electron. A positive imbalance makes Vzz more positive, but uneven p orbitals, which aren't counted, often outweigh it.", "We haven't compared a gradient at Ra1, Ra2 and Ra3 with measurement, so the known error doesn't cover it.", "The gradients are those of the magnetic state, whose order, uneven filling of the orbitals or slight distortion can give a site a gradient or an asymmetry that the structure's symmetry forbids. Where it makes a site's atoms differ, the largest is given. Vzz runs from +9.4 to +10.9 at O2 and from −9.22 to −7.73 at O3. An NQR line leaves out the hyperfine field of that order, which would split it.", "The remaining notes are on the crystal's structure and ground state.", "The magnetic order is in doubt, since the runs that ranked the orders may have filled the orbitals differently.", "In its magnetic order, a distortion strains the crystal by up to 0.7% and shifts atoms by up to 0.03 Å, which is averaged out in the structure that is given.", "The electrons with a U may settle in several states, and this is the lowest that a search found in this cell.", "The crystal has moments on Ru, which has no U, and in our tests on such compounds the gap in r²SCAN+U was typically a third of HSE06's."]}, "run_times": {"this_property": ["r²SCAN+U single point with electric field gradients (30 atoms, 96 k-points, spin-polarised): 2.0 min on 16 vCPUs (Intel Xeon).", "r²SCAN+U single point (30 atoms, 96 k-points, spin-polarised): 3.1 min on 16 vCPUs (Intel Xeon).", "Together these used 82 vCPU-minutes."]}}